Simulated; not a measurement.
{"formula": "Hf7B6CN2", "space_group": "Cmmm", "property": "orbital make-up of the electronic states", "method": {"name": "r²SCAN, with Löwdin's projections of the states", "program": "our DFT code", "known_error": "In our tests on 61 crystals, our DFT code and VASP agreed within 0.05 eV on a centre and 1 point on a share nine times in ten, but another choice of orbitals often changes a share by 10 to 60% of itself, and typically moves a centre by 0.1 eV, or by 0.3 for an early metal's d and 0.7 for a metal's p."}, "notes": ["Our DFT code projects the states on free atoms' orbitals, made orthogonal by Löwdin's method, and our own script averages over energy, so counts and shares are approximate.", "A shell's centre is the mean energy of the middle 80% of its filled states, over all its element's atoms, and its marks are the means around their 10% and 90% points. Its count includes its share of the bonds, so a formally empty shell has one too.", "What a shell has below the lowest energy that is counted, as in the 2s bands of N, O and F, is left out, so its count can be short.", "Energies are from the Fermi level, and states are counted down to −12 eV. A shell may have gaps between its marks, so its centre is a mean and needn't be a level. Weight in a distant band can pull a mark far out, and the centre too.", "Densities of states are of both spins, and are converged to about 5%, except beside narrow peaks and in dips. Those at the Fermi level are averaged over about 0.1 eV, so beside a steep edge they take in its tail.", "The rest of the states lies in shells that aren't named, such as most elements' outer s, or in no orbital, as between the atoms. Most metals' empty p shells aren't projected on, so their neighbours' counts and shares take in part of that weight.", "These states are calculated without spin–orbit coupling, which would split Hf 5d."], "structure": {"cell": {"a": 3.177, "b": 33.939, "c": 3.385}, "sites": [["Hf", "2a", 0, 0, 0], ["Hf", "4i", 0, 0.1302, 0], ["Hf", "4i", 0, 0.2903, 0], ["Hf", "4j", 0, 0.4348, 0.5], ["B", "4j", 0, 0.1828, 0.5], ["B", "4j", 0, 0.2365, 0.5], ["B", "4j", 0, 0.345, 0.5], ["C", "2c", 0.5, 0, 0.5], ["N", "4i", 0, 0.0663, 0]], "relaxed_in": "r²SCAN", "starting_structure": "a calculated one, made by putting other elements into a structure from the Materials Project or the Crystallography Open Database and relaxing it with the learned potential PET-OMat"}, "values": {"filled_shells": {"Hf 5d": {"electrons_per_atom": 2.8, "centre_eV": -3.74, "lower_mark_eV": -8.3, "upper_mark_eV": -0.8}, "B 2p": {"electrons_per_atom": 2.5, "centre_eV": -4.57, "lower_mark_eV": -8.9, "upper_mark_eV": -2.2}, "C 2p": {"electrons_per_atom": 3.3, "centre_eV": -4.0, "lower_mark_eV": -5.9, "upper_mark_eV": -2.5}, "N 2p": {"electrons_per_atom": 4.1, "centre_eV": -5.41, "lower_mark_eV": -6.9, "upper_mark_eV": -3.7}}, "states_at_the_fermi_level_per_eV_per_atom": 0.26, "mean_states_per_eV_per_atom_in_ranges_from_the_fermi_level": {"−1.5 to 0 eV": 0.2, "−0.3 to 0 eV": 0.22, "0 to 0.3 eV": 0.34, "0 to 1.5 eV": 0.24}, "shares_at_the_fermi_level_percent": {"Hf 5d": 75, "B 2p": 11, "N 2p": 5, "C 2p": 4, "the rest": 5}, "states_at_the_fermi_level_per_eV_per_atom_of_its_element": {"Hf 5d": 0.44, "B 2p": 0.078, "C 2p": 0.15, "N 2p": 0.11}}, "ground_state": {"method": "r²SCAN", "program": "our DFT code", "energy_above_hull_meV_per_atom": 47, "magnetic_order": "none"}, "notes_on_the_results": {"notes": ["Within 1.5 eV of the Fermi level the density of states, per eV and atom and averaged over about 0.1 eV, is highest (0.41) at +0.30 eV. It stays above half of that from −0.83 to +0.62 eV. Within 1.5 eV of the Fermi level it is lowest (0.14) at −1.15 eV."]}, "run_times": {"this_property": ["Our DFT code, r²SCAN single point with density of states (16 atoms, 11×11×11 k-mesh, 8,379-point k-mesh for the density of states): 1.8 min on 16 vCPUs (AMD EPYC)."]}}